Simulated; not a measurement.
{"formula": "Sr3Bi2O", "space_group": "Cmcm", "property": "surface energy and work function", "of": {"face": "(0 2 1)", "termination": "O, with Sr at 0.71 Å beneath it as cut"}, "method": {"name": "r²SCAN+rVV10 on a slab", "program": "dft", "known_error": "In our r²SCAN tests, work functions were 0.2 eV too low on average and up to 0.7 (37 faces of 16 crystals), and five elements' mean surface energies within 21% of measurement; compounds' are untested."}, "notes": ["The surface stress is rough: in our test on one face of a metal, it went from 0.8 to 1.9 N/m with the mesh and the thickness.", "The cut breaks 10.4 Sr–Bi (3.57 to 3.72 Å) and 3.5 Sr–O (2.31 Å) bonds per nm², for the two new faces together.", "The slab is bare and stoichiometric. A learned potential (PET-OMat) chose its cut and starting positions, from which r²SCAN+rVV10 relaxed it. A reconstruction may have been missed, and no other thickness was tried.", "The values leave out spin–orbit coupling."], "caution": "Some of these results are doubtful; see the notes after them.", "values": {"surface_energy_J_per_m2": 0.73, "work_function_eV": 3.5, "tensile_surface_stress_averaged_over_directions_N_per_m": 0.5, "outer_atoms_move_out_from_slab_middle_A": {"O": -0.24}}, "structure": {"cell": {"a": 3.886, "b": 25.667, "c": 7.347}, "sites": [["Sr", "4c", 0, 0.2049, 0.25], ["Sr", "8f", 0, 0.4056, 0.5003], ["Bi", "4c", 0, 0.002, 0.25], ["Bi", "4c", 0, 0.8188, 0.25], ["O", "4c", 0, 0.649, 0.25]], "relaxed_in": "r²SCAN+rVV10", "starting_structure": "a calculated one from the Alexandria database", "slab": {"atoms": 24, "thickness_A": 12.8, "surface_cell": {"a": 3.89, "b": 14.91, "gamma": 97.5}}}, "ground_state": {"method": "r²SCAN+rVV10", "program": "dft", "energy_above_hull_meV_per_atom": 42, "magnetic_order": "none"}, "notes_on_the_results": {"notes": ["The final run, on a finer mesh than the relaxation's, leaves forces of up to 0.13 eV/Å, so the moves are rough.", "Another cut of this face, which the learned potential puts about as low or lower, wasn't calculated to the end or failed a check.", "The remaining notes are on the crystal's structure and ground state.", "Spin–orbit coupling takes the ground state's density of states at the Fermi level from 0.15 to 0.18 per eV per atom."]}, "run_times": {"this_property": ["The learned potential PET-OMat, first guess at the structure, which DFT may not use (12 atoms): 12 s on 4 vCPUs (AMD EPYC).", "The learned potential PET-OMat, screening and relaxations of candidate slabs, 4 runs (at most 112 atoms): from 26 s (1 face) to 4.3 min (14 faces) on 16 vCPUs (AMD EPYC), summing to 6.9 min.", "r²SCAN+rVV10 relaxation in a fixed cell, 3 runs (cell with vacuum): from 42 s (24 atoms, 30 k-points, 7 steps) to 72 s (24 atoms, 30 k-points, 5 steps) on 16 vCPUs, summing to 3.0 min.", "r²SCAN+rVV10 relaxation in a fixed cell (12 atoms, 50 k-points, cell with vacuum, 4 steps): 30 s on 4 vCPUs (Intel Xeon 6975P-C).", "r²SCAN+rVV10 single point, 3 runs: from 23 s (12 atoms, 672 k-points) to 78 s (48 atoms, 32 k-points, cell with vacuum) on 16 vCPUs, summing to 2.9 min.", "r²SCAN+rVV10 single point, 4 runs: from 41 s (12 atoms, 112 k-points, cell with vacuum) to 2.9 min (12 atoms, 616 k-points) on 4 vCPUs, summing to 7.3 min.", "Together these used 3.9 vCPU-hours.", "These runs were for 4 cuts of its faces together."]}}